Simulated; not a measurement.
{"formula": "La2FePtSi4", "space_group": "Amm2", "property": "magnetic ground state among collinear orders", "method": {"name": "r²SCAN", "program": "dft", "known_error": "On metals of V to Ni other than oxides and halides in our tests, it told rightly whether a magnet has a net moment or is an antiferromagnet in 82 of 96, made strong magnets' net moments 14% too large on average, and gave moments to 13 of 22 that have no magnetic order. Its competing phases and elements may have used any of our builds. Put on one zero, their energies agreed within 0.13 meV per atom in nine of ten, but about one magnetic run in fifty ended in another state."}, "notes": ["The moments are spins alone, and a site's is that within a sphere whose radius is about 0.4 of its atom's shortest bond.", "The values with spin–orbit coupling rest on a further run, with no atom moved and the spins started along c. All the others leave it out.", "r²SCAN puts the magnetic metals Cr, Fe and Co too low in energy beside many of their compounds, so one that has been made can seem unstable, most of all where that element is among its competing phases.", "Plain r²SCAN's moments in the antiferromagnetic metals that we tested were about right where the measured ones are large, but 1 to 2 μB too high where those are about 2 μB or less. Plain r²SCAN also gives moments, small or large, to many metals that have no magnetic order."], "caution": "Some of these results are doubtful; see the notes after them.", "structure": {"cell": {"a": 4.167, "b": 4.296, "c": 17.055}, "sites": [["La", "2a", 0, 0, 0], ["La", "2b", 0.5, 0, 0.2063], ["Fe", "2a", 0, 0, 0.3521], ["Pt", "2b", 0.5, 0, 0.8536], ["Si", "2a", 0, 0, 0.6382], ["Si", "2a", 0, 0, 0.7836], ["Si", "2b", 0.5, 0, 0.4208], ["Si", "2b", 0.5, 0, 0.5661]], "relaxed_in": "r²SCAN", "starting_structure": "a calculated one from the Open Quantum Materials Database"}, "values": {"magnetic_order": "antiferromagnetic", "kind_of_order_is_decided_in_this_method": true, "net_moment_μB_per_formula_unit": 0.0, "site_moments_μB": {"Fe": [2.32, -2.32]}, "with_spin_orbit": {"sizes_of_spin_moments_μB": {"Fe": 2.32}}, "without_it_on_the_same_k_points": {"sizes_of_spin_moments_μB": {"Fe": 2.33}}, "list_of_orders": [{"order": "the ground state's order (spins opposed in all of the Fe–Fe pairs at 4.16 Å, all at 4.31 Å and half at 8.82 Å)", "energy_meV_per_magnetic_atom": -44}, {"order": "spins opposed in all of the Fe–Fe pairs at 4.16 Å, none at 4.31 Å and none at 8.82 Å", "energy_meV_per_magnetic_atom": -10.3}, {"order": "spins opposed in none of the Fe–Fe pairs at 4.16 Å, all at 4.31 Å and half at 8.82 Å", "energy_meV_per_magnetic_atom": -7.2}, {"order": "parallel spins", "energy_meV_per_magnetic_atom": 0}]}, "ground_state": {"method": "r²SCAN", "program": "dft", "energy_above_hull_meV_per_atom": 88}, "notes_on_the_results": {"notes": ["By their coarse meshes of k-points, the list's energies can be several meV off.", "Spins are opposed in all of the Fe–Fe pairs at 4.17 Å and in all at 4.30 Å. The spins form alternating (111) layers, 2.9 Å apart.", "This is the lowest state found from seven collinear starts. The list's distances and energies, per Fe, are from rougher runs with fewer k-points, on the structure relaxed from parallel spins. With the two compared states relaxed and with the full k-points, this state lies 43 meV per Fe below parallel spins. The list leaves out further states, from +2.6 up."]}}